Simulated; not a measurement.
{"step": "Si3H8* → SiH3SiH2SiH2* + H*", "covered_by": "(EtCp)*, 3 in the cell, or 1.9 a nm²", "abbreviations": {"EtCp": "ethylcyclopentadienyl, C7H9"}, "face": "NiSi(111)", "about": "Part of a network of reactions for the thermal atomic layer deposition of NiSi on itself. The slab was cut from the crystal at rev-vdW-DF2's lattice (a = 5.156, b = 3.364, c = 5.600 Å), and is 8.2 Å thick, with its lowest 57% of atoms held and Ni and Si outermost. In rev-vdW-DF2 it had the lowest surface energy, by only 1 to 3%, of 39 endings of 9 low-index faces that aren't polar, each in its smallest cell, at chemical potentials midway between those of the film's equilibria with its two neighbouring solids. In rev-vdW-DF2's tests of this slab with Cl, CO and an adatom, a finer k-mesh than the energies' moved an energy of adsorption by up to 0.01 eV (0.8%), a wider cell (where the site was the same) by 0.009 eV (0.7%), and more held layers by 0.03 eV (2.3%), where the percentages are of those energies' mean size.", "method": "Plane-wave PAW DFT in our DFT code. rev-vdW-DF2 made the structures and vibrations, from starts that learned potentials proposed, and r²SCAN+rVV10, optB88-vdW and RPBE are single points on those structures. optB88-vdW is close kin to rev-vdW-DF2, so their agreement shows little. RPBE has no dispersion, so it binds large fragments too weakly, to the slab and to each other. A star marks what is adsorbed. Energies are electronic, with no zero-point energy unless they say so. PET-MAD ran with D3 dispersion. The slab is Ni56Si64, with its lowest 68 atoms held, in a cell of 1.54 nm² by 27.5 Å, with a dipole correction. Its k-mesh is 2×2 shifted for structures and 3×3 shifted for energies, which are extrapolated from a Gaussian smearing of 0.2 eV. Each energy had a search for lower electronic states. rev-vdW-DF2's also tested for a magnet, and the other methods have spin only where it found one. In a bond or a structure the slab's atoms are marked (s) and the layer's (l), and z is from the slab's highest atom under the layer alone. Atoms count as bonded within 1.22 times the sum of their covalent radii plus 0.1 Å, and hollows of different stacking aren't told apart. Wavenumbers are with the slab held still, so by the reduced mass the stretch of a bond to one of its atoms is too low, by up to about half where that atom is much the lighter. The layer is held still too, so the stretch of a heavy atom's bond to one of its light atoms can be several times too low. The layer's copies are spectators, and whatever the equation names is added to them. Every structure has that same count, which stay whole on the slab but are arranged anew, and its energy is taken against the layer alone, as its own search arranged it, which needn't be the lowest way. What is added can squeeze the spectators into the rest of a small cell, which can cost more than on a wide face at this coverage. Only a metal atom that is added, bare or in a complex, may bond to spectators, and not if one of its ligands is their like. Any other bond to one counts as another species, and so as another step. Whether such a layer would form, or last at a process's temperature, isn't tested here. Each reactant and product is at its lowest found, in a cell of its own with the whole layer. But Si3H8* was sought by landing the free molecule, so a lower form may lie behind a barrier. A path may pass through such a form, and the values still count from the given one.", "the_layer_alone_in_rev-vdW-DF2": {"copies_by_their_bonds": {"C to 1 Si (×3)": 3}}, "search": "The learned potential PET-MAD began 18 scans and 40 guesses with the bonds half made, tried tops in 96 further arrangements of the spectators, and refined the lowest. DFT tried 1 of its lowest paths, and a lower one may exist. Moves between sites, of the spectators too, are taken to be faster than the step.", "known_errors": ["Against 15 barriers of small molecules on Ru, Rh, Ir and NiAl, derived from measurements (three are those of functionals that match molecular beams, one of them RPBE), the mean absolute error was 0.41 eV (46% of the mean size) in rev-vdW-DF2, 0.50 (55%) in r²SCAN+rVV10, 0.35 (39%) in optB88-vdW and 0.16 (18%) in RPBE. On average rev-vdW-DF2 put the 7 from the gas 0.56 eV (77%) too low, the 5 splittings on the surface 0.29 eV (31%) too low and the 3 recombinations 0.28 eV (22%) too high. In rev-vdW-DF2, 29 differences between them of over 0.2 eV (0.87 on average) were 58% off, and 86% had the right sign. So rev-vdW-DF2 missed our pass mark (0.2 eV and 25%, with differences under 50% off and 85% right in sign). RPBE met it. Trends between faces are barely tested. No measured case had a halogen, a precursor or a large ligand, or was on Mo or a silicide.", "That check is of clean faces. Among spectators only two values were checked, water's binding among O on Ru and CO's barrier to burning among O on Rh (with 0.44 of a layer, against the measured 0.5), and the mean absolute error was 0.18 eV (20% of the mean size) in rev-vdW-DF2, 0.33 (37%) in r²SCAN+rVV10, 0.18 (21%) in optB88-vdW and 0.27 (30%) in RPBE. These are too few for a pass.", "A lower arrangement may exist. A fragment that is no step's reactant has seldom had such a start.", "Of 161 random states and tops on covered faces, a search twice as long from another seed found one lower by over 0.1 eV for 29 (18%), by 1.12 eV at most, and only a higher one for 25. It found one for 1 of the 2 that had none.", "In 14 random cases with no spin in the narrower cells, VASP's r²SCAN+rVV10 gave the saddles' heights over their two ends within 0.008 eV of this program's on average (1.0% of their mean size), and 0.04 eV at worst."], "outcome": "The top is a saddle that was converged on DFT's forces, with a negative curvature along its mode. DFT relaxations from its two sides gave the structures before and after it. Those could stop at 0.05 eV/Å, so either may be a shelf and no true minimum.", "top_above_the_reactants_eV": {"covered": {"rev-vdW-DF2": 0.67, "r²SCAN+rVV10": 0.64, "optB88-vdW": 0.74, "RPBE": 0.68, "range": "0.10 eV, 15% of their mean size (0.10 eV without RPBE)"}}, "top_above_the_free_molecule_eV": {"covered": {"rev-vdW-DF2": 0.03, "r²SCAN+rVV10": -0.15, "optB88-vdW": 0.11, "RPBE": 1.47, "range": "1.62 eV, 368% of their mean size (0.26 eV without RPBE)", "signs": "differ"}, "clean": {"rev-vdW-DF2": -0.62, "r²SCAN+rVV10": -0.84, "optB88-vdW": -0.52, "RPBE": 0.38}}, "top_above_the_products_eV": {"covered": {"rev-vdW-DF2": 1.85, "r²SCAN+rVV10": 1.86, "optB88-vdW": 2.11, "RPBE": 2.15, "range": "0.30 eV, 15% of their mean size (0.26 eV without RPBE)"}, "clean": {"rev-vdW-DF2": 1.2, "r²SCAN+rVV10": 1.26, "optB88-vdW": 1.29, "RPBE": 1.23}}, "reaction_energy_eV": {"covered": {"rev-vdW-DF2": -1.18, "r²SCAN+rVV10": -1.22, "optB88-vdW": -1.36, "RPBE": -1.46, "range": "0.28 eV, 21% of their mean size (0.18 eV without RPBE)", "signs": "agree"}}, "rise_of_the_top_from_the_clean_face_eV": {"rev-vdW-DF2": 0.65, "r²SCAN+rVV10": 0.69, "optB88-vdW": 0.64, "RPBE": 1.09, "range": "0.45 eV, 59% of their mean size (0.05 eV without RPBE)", "signs": "agree"}, "entrance": "PET-MAD pressed the molecule through the layer onto the slab and lifted it off in several ways, and DFT relaxed only the highest point of the lowest one or two, with the height of its centre held and springs that keep its bonds from stretching far, which can raise it. A point whose layer then moved by over 0.8 Å is passed over, so the easiest way in may be lower. It lay 6.7 Å from the slab, and at -0.12 eV against the free molecule in rev-vdW-DF2. So no clear barrier over the gas was seen, but the potential may hide one further in. The layer moved by up to 0.8 Å in that relaxation, so a point further in may lie higher.", "rates": {"about": "By transition-state theory, at kT/h over the highest in free energy of the top and the two sides, with no tunnelling, diffusion or count of equivalent paths. Where two fragments meet, a constant is per site, and is to be multiplied by both coverages. The adsorbate's atoms vibrate harmonically on a rigid slab, with imaginary modes and those under 50 cm⁻¹ raised to that, which understates the entropy of what is loosely bound. They leave out the layer's own vibrations and the entropy of its arrangements.", "°C": [200, 300, 400], "forward": {"rev-vdW-DF2_zero_point_change_to_the_top_eV": -0.05, "rev-vdW-DF2_prefactor_over_the_top_at_300_°C_per_s": "2.3e+12", "log10_rate_constant_per_s": {"rev-vdW-DF2": [5.8, 6.9, 7.7], "r²SCAN+rVV10": [6.1, 7.2, 7.9], "optB88-vdW": [5.0, 6.3, 7.2], "RPBE": [5.6, 6.8, 7.6], "range": [1.1, 0.9, 0.7], "range_without_RPBE": [1.1, 0.9, 0.7]}}, "backward": {"rev-vdW-DF2_zero_point_change_to_the_top_eV": -0.1, "rev-vdW-DF2_prefactor_over_the_top_at_300_°C_per_s": "4.5e+12", "log10_rate_constant_per_s": {"rev-vdW-DF2": [-5.9, -2.7, -0.4], "r²SCAN+rVV10": [-6.1, -2.8, -0.5], "optB88-vdW": [-8.7, -4.9, -2.3], "RPBE": [-9.1, -5.3, -2.6], "range": [3.2, 2.6, 2.2], "range_without_RPBE": [2.8, 2.2, 1.9]}}, "from_the_gas": {"about": "Of an ideal gas that is trapped at every collision, and then either leaves or takes this step, on 15 sites a nm². It assumes a free way to where the path begins, which may be a ready hole in the layer, so the real chance may be orders of magnitude lower.", "collisions_per_site_and_s_at_10_Pa": [8400.0, 7600.0, 7000.0], "log10_chance_per_collision_if_the_way_in_is_free": {"rev-vdW-DF2": [-5.1, -5.0, -5.0], "r²SCAN+rVV10": [-3.2, -3.5, -3.6], "optB88-vdW": [-6.0, -5.8, -5.6], "RPBE": [-20.4, -17.7, -15.8], "range": [17.2, 14.2, 12.2], "range_without_RPBE": [2.8, 2.3, 2.0]}}}, "in_rev-vdW-DF2": {"apart": {"Si3H8*": "Si to 1 Ni and 1 Si; H to 1 Si; H to 1 Ni", "H*": "H to 1 Si", "SiH3SiH2SiH2*": "Si to 1 Si"}, "along_the_path": {"before": {"eV_against_the_top_on_the_structures_mesh": -0.67, "parting_Si1–H3_Å": 1.49, "bonded": "Si to 1 Ni and 1 Si; H to 1 Si; H to 1 Ni"}, "top": {"eV_against_the_top_on_the_structures_mesh": 0.0, "parting_Si1–H3_Å": 1.62, "bonded": "Si to 1 Si; H to 1 Si (×2); Si to 1 Ni and 1 Si; H to 1 Ni"}, "after": {"eV_against_the_top_on_the_structures_mesh": -0.86, "parting_Si1–H3_Å": 2.48, "bonded": "Si to 1 Si; H to 1 Si (×2); Si to 1 Ni and 1 Si; H to 1 Ni"}}, "at_the_top": {"bonds_to_the_slab_Å": {"Si1–Si(s)": [2.86], "H3–Si(s)": [1.7], "Si5–Ni(s)": [2.32], "Si5–Si(s)": [2.5], "H6–Si(s)": [1.75], "H7–Ni(s)": [1.53]}, "own_bonds_Å": {"Si1–H2": 1.52, "Si1–H3": 1.62, "Si1–H4": 1.5, "Si1–Si5": 2.34, "Si5–H6": 1.65, "Si5–H7": 1.79, "Si5–Si8": 2.35, "Si8–H9": 1.49, "Si8–H10": 1.5, "Si8–H11": 1.49}, "bader_charge_e": -0.46, "bader_charges_e": {"Si1": 1.74, "Si5": 0.65, "Si8": 2.0}, "work_function_eV": {"the_layer_alone": 3.83, "with_it": 3.78}, "wavenumbers_cm-1": "255i 40 57 67 113 169 179 199 267 306 374 416 453 471 495 521 551 592 763 819 903 907 933 1047 1059 1384 1424 1700 1980 2109 2139 2153 2159", "to_the_nearest_spectators_Å": ["H7–H(l) 2.13", "H10–H(l) 2.22", "Si1–H(l) 3.17"], "structure_Å": "Si1 0.00 0.00 2.24; H2 -0.73 -0.94 3.19; H3 -0.78 -0.73 1.02; H4 -0.16 1.31 2.94; Si5 2.07 -1.06 1.96; H6 3.03 0.20 1.50; H7 1.82 -2.76 1.44; Si8 3.36 -1.64 3.83; H9 2.63 -2.67 4.63; H10 4.67 -2.21 3.39; H11 3.61 -0.44 4.68; Si(s) 0.39 1.45 -0.20; Si(s) -0.20 -1.48 -0.40; Ni(s) 1.91 -2.28 -0.01; Si(s) 3.26 -0.39 -0.13; H(l) 1.79 -4.71 2.30; H(l) 5.98 -3.39 2.04; H(l) -3.06 0.79 2.43"}}, "notes": ["Some of the clean face's values are from a cell of another width.", "In RPBE the reactant lies above the free molecule at this structure, so barriers and rates from that state mean little there."], "run_times": ["a search for a fragment's layers with the learned potential PET-MAD (200 atoms): 2,948 s on 16 vCPUs (AMD EPYC).", "anneals by molecular dynamics, and relaxations with a learned potential, and not DFT (168 atoms): 89 s on one shared H100.", "relaxations with a learned potential, and not DFT (168 atoms): 2 s on one shared H100.", "rev-vdW-DF2 relaxation of a slab in our DFT code, 4 runs (168 atoms): 301 to 651 s each on 16 vCPUs (AMD EPYC).", "rev-vdW-DF2 single point on a slab in our DFT code, with a search for lower electronic states, 3 runs (168 to 179 atoms): 46 to 1,463 s each on 16 vCPUs (AMD EPYC, Intel Xeon).", "a search for a fragment's poses with the learned potential PET-MAD (131 atoms): 1,126 s on 16 vCPUs (AMD EPYC).", "a search for a step's saddles with the learned potential PET-MAD, 2 runs (131 to 179 atoms): 1,390 to 5,125 s each on 16 vCPUs (Intel Xeon).", "a search for a fragment's poses among spectators with the learned potential PET-MAD (179 atoms): 2,167 s on 16 vCPUs (Intel Xeon).", "rev-vdW-DF2 search for a saddle and its ends in our DFT code, with the learned potential PET-MAD choosing the steps (179 atoms): 6,711 s on 16 vCPUs (Intel Xeon).", "r²SCAN+rVV10 single point on a slab in our DFT code, with a search for lower electronic states, 2 runs (168 to 179 atoms): 475 to 476 s each on 16 vCPUs (AMD EPYC, Intel Xeon).", "optB88-vdW single point on a slab in our DFT code, with a search for lower electronic states, 2 runs (168 to 179 atoms): 112 to 131 s each on 16 vCPUs (AMD EPYC).", "RPBE single point on a slab in our DFT code, with a search for lower electronic states, 2 runs (168 to 179 atoms): 94 to 120 s each on 16 vCPUs (AMD EPYC).", "rev-vdW-DF2 force constants of an adsorbate by finite differences in our DFT code, 2 runs (179 atoms): 1,394 to 1,941 s each on 16 vCPUs (AMD EPYC, Intel Xeon)."]}